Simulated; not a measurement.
{"formula": "LiCuO2", "space_group": "C2/m", "property": "infrared spectrum", "method": {"name": "r²SCAN, from the harmonic vibrations at Γ and the Born charges", "program": "dft", "known_error": "In our tests of r²SCAN on 200 measured infrared and Raman lines of 41 crystals, half of the frequencies were within 1.6% and nine in ten within 7%, soft ones worst, but no intensity was compared with a measurement."}, "notes": ["Only a few kinds of bond are examined in naming a mode's motion, so it may also stretch others.", "The lines are at their harmonic, transverse frequencies. Stability away from Γ wasn't calculated. Intensities are areas, averaged over directions and for a mole of the formula as it's written. A relative one has the largest as 100, and is null where symmetry forbids the line. Brackets give the direction of the field that is absorbed. Only the main shares of the kinetic energy are given.", "The remaining notes are on the crystal's structure and ground state.", "A real form can lie above another if it is made at high pressure or temperature. DFT can also misrank two forms, as r²SCAN puts rutile above anatase, and hcp Co above bcc.", "In our tests on oxides and fluorides of Cu or Ag that is beyond divalent, the gap in r²SCAN was typically 45 to 65% narrower than HSE06's, which may itself be too wide."], "values": {"infrared_active_lines": 6, "strongest_line_cm-1": 600, "its_intensity_km_per_mol": 1191, "total_intensity_km_per_mol": 2355, "highest_polar_longitudinal_frequency_cm-1": 727, "lines": [{"frequency_cm-1": 150, "symmetry": "Ag", "relative_intensity": null, "raman_active": true, "kinetic_energy": "O 100%"}, {"frequency_cm-1": 199, "symmetry": "Au (∥ b)", "relative_intensity": 16, "raman_active": false, "kinetic_energy": "Li 93%"}, {"frequency_cm-1": 244, "symmetry": "Bu (⊥ b)", "relative_intensity": 1, "raman_active": false, "kinetic_energy": "Li 60%, Cu 27%"}, {"frequency_cm-1": 314, "symmetry": "Bu (⊥ b)", "relative_intensity": 25, "raman_active": false, "kinetic_energy": "O 54%, Li 35%"}, {"frequency_cm-1": 378, "symmetry": "Bu (⊥ b)", "relative_intensity": 46, "raman_active": false, "kinetic_energy": "Li 90%"}, {"frequency_cm-1": 511, "symmetry": "Bg", "relative_intensity": null, "raman_active": true, "kinetic_energy": "O 100%", "motion": "stretches Cu–O"}, {"frequency_cm-1": 600, "symmetry": "Au (∥ b)", "relative_intensity": 100, "raman_active": false, "kinetic_energy": "O 67%, Cu 33%", "motion": "stretches Cu–O"}, {"frequency_cm-1": 629, "symmetry": "Ag", "relative_intensity": null, "raman_active": true, "kinetic_energy": "O 100%", "motion": "stretches Cu–O"}, {"frequency_cm-1": 666, "symmetry": "Bu (⊥ b)", "relative_intensity": 10, "raman_active": false, "kinetic_energy": "O 63%, Cu 36%", "motion": "stretches Cu–O"}]}, "structure": {"cell": {"a": 5.722, "b": 2.693, "c": 5.53, "beta": 119.25}, "sites": [["Li", "2a", 0, 0, 0], ["Cu", "2c", 0, 0, 0.5], ["O", "4i", 0.4238, 0, 0.2493]], "relaxed_in": "r²SCAN", "starting_structure": "a calculated one from the Materials Project"}, "ground_state": {"method": "r²SCAN", "program": "dft", "energy_above_hull_meV_per_atom": 26, "magnetic_order": "none"}, "notes_on_the_results": {"notes": ["By symmetry, the optical modes are 2Ag + Bg, seen in Raman spectra alone; and 2Au + 4Bu, seen in infrared spectra alone.", "The Born charges, as means over directions and each element's atoms, are 1.35 for Li, 2.03 for Cu and −1.69 for O. A line's dipole needn't follow from the mean Born charges, since their principal values run from 1.07 to 1.77 for Li, from 0.72 to 4.23 for Cu and from −2.72 to −1.01 for O.", "The remaining notes are on the crystal's structure and ground state.", "The crystal lies 26 meV per atom above another structure of this formula, one from OQMD in space group P2_1/c."]}, "run_times": {"this_property": ["r²SCAN DFPT Γ-point phonons, permittivity and Born charges with their ground state (4 atoms, 675 k-points, further k-points of its own for the field's response): 21 s on 16 vCPUs (AMD EPYC)."]}}